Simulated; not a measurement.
{"formula": "MgTi2O4", "space_group": "I4_1/a", "property": "surface energy and band edges", "of": {"face": "(0 0 1)", "terminations": ["Mg, with Ti2O4 at 1.08 Å beneath it as cut", "Ti2O4, with Mg at 1.08 Å beneath it as cut"]}, "method": {"name": "r²SCAN+U (U = 1.4 eV on Ti) on a slab", "program": "dft"}, "notes": ["The cut breaks 11.0 Ti–O (2.11 Å) and 5.5 Mg–O (1.99 Å) bonds per nm², for the two new faces together.", "The slab's two sides differ, so its energy and stress are their means, and any pair of numbers is in the order of the terminations.", "With a U, the d or f electrons at a face may have several states, and no other was sought.", "The slab is bare and stoichiometric. A learned potential (PET-OMat) chose its cut.", "The remaining notes are on the crystal's structure and ground state.", "r²SCAN+U can choose the wrong magnetic order, or give one to a crystal that really has none.", "A U can give moments to a compound with one d electron that really has none, as it does the metal SrVO₃, and VO₂, whose ions really pair.", "With a U, an order of the d orbitals can distort a crystal far more than it really does."], "caution": "Some of these results are doubtful; see the notes after them.", "values": {"mean_surface_energy_J_per_m2": null, "ionisation_energy_eV": null, "electron_affinity_eV": null}, "structure": {"origin_choice": 2, "cell": {"a": 6.038, "c": 8.625}, "sites": [["Mg", "4a", 0, 0.25, 0.125], ["Ti", "8d", 0, 0, 0.5], ["O", "16f", 0.0116, 0.0211, 0.7442]], "relaxed_in": "r²SCAN+U (U = 1.4 eV on Ti)", "starting_structure": "a calculated one from the Materials Project", "slab": {"atoms": 84, "thickness_A": 25.9, "surface_cell": {"a": 6.04, "b": 6.04, "gamma": 90.0}}}, "ground_state": {"method": "r²SCAN+U", "program": "dft", "energy_above_hull_meV_per_atom": 0, "magnetic_order": "antiferromagnetic"}, "notes_on_the_results": {"notes": ["As cut, the slab has an electric field inside, from a polar cut or from charge that passes between its sides, and it wasn't relaxed. Another termination of this face needn't have one. Such a field tilts a slab's levels, and makes its energy depend on its thickness. So its figures are unreliable, and none is given as a value.", "The remaining notes are on the crystal's structure and ground state.", "The crystal's relaxation began in space group Fd-3m with 14 atoms in the primitive cell, and didn't keep that symmetry."], "on_the_method": {"known_error": "None applies, since it gives no value."}}, "run_times": {"this_property": ["The learned potential PET-OMat, first guess at the structure, which DFT may not use (28 atoms): 9 s on 4 vCPUs (Intel Xeon).", "The learned potential PET-OMat, screening and relaxations of candidate slabs, 4 runs: from 88 s (at most 96 atoms, 1 face) to 8.2 min (at most 200 atoms, 8 faces) on 16 vCPUs, summing to 15 min.", "r²SCAN+U single point, with its SCF unconverged, 3 runs (140 atoms, spin-polarised, cell with vacuum): from 53 min (15 k-points) to 3.0 h (16 k-points) on 32 vCPUs, summing to 5.3 h.", "r²SCAN+U single point, out of memory, 3 runs (140 atoms, spin-polarised, cell with vacuum): from 16 s (15 k-points) to 12 min (54 k-points) on 32 vCPUs, summing to 13 min.", "r²SCAN+U relaxation in a fixed cell, 4 runs (spin-polarised): from 8.9 min (28 atoms, 128 k-points, 6 steps) to 1.7 h (84 atoms, 9 k-points, cell with vacuum, 14 steps) on 16 vCPUs (AMD EPYC), summing to 2.3 h.", "r²SCAN+U relaxation in a fixed cell, 4 runs (spin-polarised, cell with vacuum): from 1.7 h (140 atoms, 9 k-points, 8 steps) to 5.0 h (84 atoms, 12 k-points, 15 steps) on 32 vCPUs (AMD EPYC), summing to 12 h.", "r²SCAN+U single point, 10 runs (spin-polarised): from 38 s (28 atoms, 100 k-points) to 54 min (84 atoms, 16 k-points, cell with vacuum) on 16 vCPUs, summing to 2.0 h.", "r²SCAN+U single point, 4 runs (spin-polarised, cell with vacuum): from 41 min (140 atoms, 16 k-points) to 1.9 h (140 atoms, 15 k-points) on 32 vCPUs, summing to 5.1 h.", "r²SCAN+U single point with band energies, 2 runs (140 atoms, spin-polarised, cell with vacuum): 69 min (16 k-points, bands at 20 k-points) and 2.0 h (15 k-points, bands at 17 k-points) on 32 vCPUs.", "r²SCAN+U single point with band energies (28 atoms, 32 k-points, bands at 1 k-point, spin-polarised): 59 s on 4 vCPUs (AMD EPYC).", "r²SCAN+U single point with band energies (28 atoms, 64 k-points, bands at 1 k-point, spin-polarised): 24 s on 16 vCPUs (AMD EPYC).", "HSE06 single point with band energies (28 atoms, 32 k-points, bands at 3 k-points, spin-polarised): 13 min on 16 vCPUs (AMD EPYC).", "HSE06 single point, with its SCF unconverged, 4 runs (84 atoms, spin-polarised, cell with vacuum): from 11 min (6 k-points) to 23 min (4 k-points) on 32 vCPUs (AMD EPYC), summing to 68 min.", "r²SCAN+U relaxation in a fixed cell, with its SCF unconverged, 2 runs (spin-polarised, cell with vacuum): 13 min (56 atoms, 16 k-points) and 26 min (84 atoms, 12 k-points) on 16 vCPUs (AMD EPYC).", "Together these used 943 vCPU-hours.", "These runs were for 6 cuts of its faces together."]}}